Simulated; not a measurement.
{"series": "Mo adatoms on α-Al₂O₃(0001), with different endings", "what_changes": "the surface's ending", "about": "These values are gathered from the members' own records, and the series may have further members that aren't given here. A pair of members is compared in the methods that have both. The methods disagree on it if two put it in opposite orders, each by more than any stated margin, and it's otherwise too close to tell if one is within that margin. Signs are counted likewise. A percentage is null where the mean size is within the margin. Agreement between methods doesn't show that they're right.", "quantities": [{"quantity": "adsorption energy, in eV", "methods_and_checks": ["Plane-wave PAW in the DFT code. Sites and paths were searched on a learned potential that was corrected to each member's first method, and were converged in every semilocal one, while any hybrid's values are single points. An adsorption energy is from the clean slab and the free atom, and is negative where the atom binds. Against 26 measured adsorption energies of metal atoms, nearly all on metals, r²SCAN+rVV10's median error is 26% (0.53 eV; always guessing the measured median gives 15%), and it binds too strongly in 21. That misses our mark of 10%."], "members": [{"member": "bare α-Al₂O₃(0001)", "note": "Its own record lists a doubt.", "r²SCAN+rVV10": -1.282, "rev-vdW-DF2": -1.607, "PBEsol": -1.594, "HSE06+D3(BJ)": -1.338}, {"member": "hydroxylated α-Al₂O₃(0001), with 15.3 bridging OH per nm²", "note": "Its own record lists a doubt, and the adatom is only metastable on the surface. A rearranged structure has an adsorption energy of -3.51 eV in r²SCAN+rVV10. Its lowest site has opened a bond of the surface's caps.", "r²SCAN+rVV10": -2.149, "rev-vdW-DF2": -2.339, "PBEsol": -2.264, "HSE06+D3(BJ)": -2.217}], "agreement": {"margin": 0.02, "all methods": {"on_each_member's_sign": {"agree": 2, "disagree": 0}, "on_each_pair's_order": {"agree": 1, "disagree": 0}}, "rev-vdW-DF2 against r²SCAN+rVV10": {"on_each_member's_sign": {"agree": 2, "disagree": 0}, "on_each_pair's_order": {"agree": 1, "disagree": 0}, "mean_difference": -0.257, "mean_absolute_difference_as_percent_of_the_mean_size": 15.0, "mean_absolute_difference_in_changes_between_members_as_percent_of_their_mean_size": 15.6}, "PBEsol against r²SCAN+rVV10": {"on_each_member's_sign": {"agree": 2, "disagree": 0}, "on_each_pair's_order": {"agree": 1, "disagree": 0}, "mean_difference": -0.213, "mean_absolute_difference_as_percent_of_the_mean_size": 12.4, "mean_absolute_difference_in_changes_between_members_as_percent_of_their_mean_size": 22.7}, "HSE06+D3(BJ) against r²SCAN+rVV10": {"on_each_member's_sign": {"agree": 2, "disagree": 0}, "on_each_pair's_order": {"agree": 1, "disagree": 0}, "mean_difference": -0.062, "mean_absolute_difference_as_percent_of_the_mean_size": 3.6, "mean_absolute_difference_in_changes_between_members_as_percent_of_their_mean_size": 1.4}}}]}